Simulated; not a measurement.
{"formula": "LaNiAu", "space_group": "C2/m", "property": "electric field gradients and quadrupole couplings", "method": {"name": "r²SCAN", "program": "our DFT code", "known_error": "These runs use's own PAW data, which differ from the ground state's."}, "notes": ["The gradients are for atoms at rest. Vzz is the tensor's principal value of largest size. A coupling is the size of eQVzz/h, for the isotope's tabulated quadrupole moment Q (Stone, IAEA, INDC(NDS)-0833, 2021).", "Spin–orbit coupling is left out, which can move the gradients at and beside Au. In our tests it moved some heavy elements' by next to nothing, and Bi's in Bi₂Se₃ by over half."], "caution": "Some of these results are doubtful; see the notes after them.", "structure": {"cell": {"a": 16.442, "b": 4.13, "c": 3.997, "beta": 101.48}, "sites": [["La", "4i", 0.1109, 0, 0.3478], ["Ni", "4i", 0.4643, 0, 0.2202], ["Au", "4i", 0.3062, 0, 0.08]], "relaxed_in": "r²SCAN", "starting_structure": "a calculated one from the Alexandria database"}, "values": {"sites": {"La": {"Vzz_1e21_V_per_m2": -5.72, "asymmetry": 0.76, "isotope": "139La", "quadrupole_coupling_size_MHz": 28.5, "highest_NQR_line_MHz": 5.72}, "Ni": {"Vzz_1e21_V_per_m2": -3.29, "asymmetry": 0.71, "isotope": "61Ni", "quadrupole_coupling_size_MHz": 12.9, "highest_NQR_line_MHz": 6.98}, "Au": {"Vzz_1e21_V_per_m2": 30.7, "asymmetry": 0.93, "Vzz_axis": "at 86° to its shortest bond (to Ni)", "isotope": "197Au", "quadrupole_coupling_size_MHz": 405, "highest_NQR_line_MHz": 230}}}, "ground_state": {"method": "r²SCAN", "program": "our DFT code", "energy_above_hull_meV_per_atom": 63, "magnetic_order": "none"}, "notes_on_the_results": {"notes": ["By Löwdin's projections in our DFT code, Au's d orbitals hold 9.64 electrons, and dxy + dx²−y² − (dxz + dyz)/2 − dz² is −0.01, with z along the axis of Vzz. These counts move charge from anions to cations, so they compare only between sites with like neighbours, and to about 0.03 electron. A positive imbalance makes Vzz more positive, but uneven p orbitals, which aren't counted, often outweigh it.", "The gradient at Au is less sure than the known error says. Those of linear gold(I) were 11 to 38% too small, and those of square-planar gold(III) up to 1.9 mm/s off, most of all where the measured one is near zero.", "The gradient at Ni is less sure than the known error says. In our repeats of gradients over 0.3 × 10²¹ V/m² that passed our other checks, our DFT code's and VASP's sizes differed by over a quarter at 17 of 48 sites of Ni, against 4% of the sites of most other elements.", "At La and Ni, a coarser mesh of k-points may change the gradient by up to a quarter, or by 0.04 × 10²¹ V/m² where it is small.", "Where the asymmetry is near 1, Vzz's sign and axis say little."]}, "run_times": {"this_property": ["Our DFT code, r²SCAN single point with electric field gradients (6 atoms, 3,087 k-points): 44 s on 16 vCPUs (Intel Xeon).", "Our DFT code, r²SCAN single point with electric field gradients on a coarser k-mesh as a check (6 atoms, 1,536 k-points): 69 s on 4 vCPUs (Intel Xeon).", "Our DFT code, r²SCAN single point (6 atoms, 675 k-points): 40 s on 4 vCPUs (AMD EPYC).", "Together these used 19 vCPU-minutes."]}}